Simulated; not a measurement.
{"formula": "YAlO3", "space_group": "Pnma", "property": "point defect", "of": {"defect": "F on O's site", "site": ["O", "8d", 0.2066, 0.5443, 0.7063]}, "method": {"name": "r²SCAN supercell at one k-point, searched from several starting structures in PBEsol, corrected for its size, and set against HSE06's band edges, with the energies of the states that are stable or nearly so from a larger supercell of 200 atoms", "program": "VASP 6.6.1, with our DFT code for the band edges and the permittivity, and pydefect 0.10.1 for the correction", "known_error": "Twenty donors' levels were 0.15 eV from measured ones on average, but the seven deeper than 0.1 eV were 0.4 off and the worst 1.4; formation energies were 0.5 eV off for Schottky and Frenkel pairs, nearly all in halides, and a like calculation of neutral oxygen vacancies was 0.8 eV off; those tests had no larger supercell."}, "notes": ["The remaining notes are on the crystal's structure and ground state.", "The gap in r²SCAN is typically 20 to 30% too narrow, by our tests."], "caution": "Some of these results are doubtful; see the notes after them.", "values": {"host_band_gap_eV": 7.36, "stable_charges": [1, 0, -1], "transition_levels": [{"charges": "+1/0", "above_valence_band_eV": 6.5, "below_conduction_band_eV": 0.86, "kind": "electron localised at the defect"}, {"charges": "0/-1", "above_valence_band_eV": null, "below_conduction_band_eV": null}], "formation_energy_with_fermi_level_at_valence_band_top_eV": {"+1": -3.6, "0": 2.9, "-1": 10.06}, "formation_energy_with_fermi_level_in_mid_gap_eV": 0.08, "growth_for_these_energies": {"favours_the_defect": "most", "chemical_potentials_from_elements_at_0_K_eV": {"F": -5.7, "O": -5.54}, "in_equilibrium_with": ["solid Y₃Al₅O₁₂ from the Materials Project", "solid YAl₂ from the Materials Project", "solid YOF from the Materials Project"]}, "unpaired_electrons": {"+1": 0, "0": 1, "-1": 0}, "capture_of_a_carrier": {"charge_before": 0, "captures": "hole", "zero_phonon_line_eV": 6.5, "relaxation_energy_eV": 1.07, "mean_phonon_energy_meV": 64, "huang_rhys_factor": 16.7, "classical_barrier_to_nonradiative_capture_eV": 6.93, "emission_peak_if_radiative_eV": 5.44, "emission_width_at_300_K_eV": 0.67}}, "structure": {"cell": {"a": 5.326, "b": 7.378, "c": 5.18}, "sites": [["Y", "4c", 0.0528, 0.25, 0.4879], ["Al", "4a", 0, 0, 0], ["O", "4c", 0.4783, 0.25, 0.584], ["O", "8d", 0.2066, 0.5443, 0.7063]], "relaxed_in": "r²SCAN", "starting_structure": "a calculated one from the Materials Project"}, "ground_state": {"method": "r²SCAN", "program": "our DFT code", "energy_above_hull_meV_per_atom": 0, "magnetic_order": "none"}, "notes_on_the_results": {"notes": ["Charges from +1 to −1 were calculated, in a supercell of 80 atoms whose images lie 10.4 Å apart. There, at one mean-value k-point, away from Γ, VASP relaxed 40 defect structures with PBEsol, and then, with r²SCAN, the best at each charge that the defect held. A relaxation stops, often at its first step in the second functional, once it is predicted to gain under 4 meV more in the first or 8 meV in the second, and that gain is counted. One that runs out of steps may have up to 50 meV left. The size correction (after Kumagai and Oba) uses a static permittivity of 16.2 to 17.6 by axis. Each of two sites of O had its own search through the charges. The numbers here are for the site O2, on which the defect costs least in r²SCAN, to within 0.05 eV, at a charge of 0.", "Aligned by the mean electrostatic potential, HSE06's valence-band top lies 0.82 eV below r²SCAN's, and its conduction-band bottom 0.28 eV above r²SCAN's, whose gap is 6.27 eV with the supercell's settings. Unless it is said below, a deep level stays put while those edges move, so its depth changes by that edge's shift.", "With r²SCAN, VASP also relaxed the states that are stable or nearly so in a larger supercell, of 200 atoms whose images lie 13.8 Å apart, and corrected them likewise. That changed their energies by −0.04 eV at +1, −0.01 eV at 0 with the electron trapped and −0.12 eV at −1. The results include those changes, while the structures, the relaxation that follows a capture and any other state's energy are the first cell's. Counting from the valence-band top, the first cell alone gave (+1/0) at 6.48 eV; (0/−1) unsettled at 7.26 eV.", "At the level (+1/0) the electron is localised on a single Y (one with 1 F and 10 O neighbours). Its energy is taken from the orbital that it fills, in the distorted cell with that orbital empty, since r²SCAN would spread it out, and moves with the conduction-band bottom from r²SCAN to HSE06. The level (0/−1) isn't settled, since if the localised electron comes out too deep, it comes out too near the conduction band. The crossing (+1/−1) doesn't depend on that, and lies 6.83 eV above the valence-band top.", "At a charge of +1, it has 2 Al at 2.04 Å and 3 Y at 2.37 to 2.67 Å, where O had 2 Al at 1.91 Å and 3 Y at 2.29 to 2.58 Å. At a charge of −1, it has 1 Al at 1.83 Å, 2 Y at 2.16 to 2.21 Å and 1 O at 2.23 Å, where O had 2 Al at 1.91 Å and 3 Y at 2.29 to 2.58 Å (of which 1 Y is now 3.32 Å away and 1 Al is now 2.57 Å away), and lies 0.9 Å off the site. At a charge of 0 the defect has the localised electron. 70% of its orbital is on one Y, with 6% on another Y nearby. The first Y's 10 bonds to O, of 2.22 to 3.13 Å, change by between −0.02 and +0.08 Å, and its bond to F, of 2.56 Å, lengthens by 0.33 Å.", "At a charge of 0 the defect can capture a hole from the valence-band top, which frees 6.50 eV. The atoms then move, by 1.9 amu^½ Å in mass-weighted distance, and give 1.07 eV to phonons, so the emission peaks at 5.44 eV. Of that relaxation, 0.41 eV is the correction for the cell's size, mostly for the ions' polarisation beyond it. The motion and its forces are only those within the cell. By the forces that set off that motion, the phonons' mean energy is 64 meV, and so the Huang–Rhys factor is 17. That makes the band 0.62 eV wide at half its height in the cold, and 0.67 eV at 300 K. The two states' parabolas cross 6.9 eV up, which is the classical barrier to capture without light. Any error in HSE06's gap passes into these energies. Stiff modes rule the phonons' mean energy, so the Huang–Rhys factor is a lower bound. The hole is taken from its band's edge, though by this method it first traps itself in this crystal, by 0.49 eV, which would lower the zero-phonon line by as much. In our tests in GaN, this method's emission peaks were 0.15 to 0.9 eV too low.", "The levels on the other site are only for information, and are from r²SCAN's energies in the first supercell, counted from HSE06's valence-band top. On O1 it costs 0.02 eV more in mid-gap, and has (+1/0) at 6.62 eV; (0/−1) unsettled at 7.08 eV; (−1/−2) at 7.12 eV.", "By this method an electron also traps itself in the perfect crystal, by 0.43 eV, so no more than the rest of its depth binds it to the defect.", "These numbers aren't settled, and are only for information. Counted from the valence-band top, the runs put the level (0/−1) at 7.16 eV.", "F₂ and O₂ are taken as no richer than at 1000 K and 1 bar, and all else is at 0 K. With the Fermi level less than 3.60 eV above the valence-band top its energy is below zero, so it would form until it had pushed the Fermi level back.", "The charge 0 may not be stable, since its electron moves with a band edge that may lie far beyond HSE06's. Only the nearest neighbours are listed, so longer bonds may be left out. An element's sites are numbered in the order in which the structure lists them. HSE06 often makes so wide a gap too narrow, by a few tenths of an eV or, in the widest, by over 2 eV, so levels may lie further from one edge or both than is given, and one just inside the true gap may be missed. The edges' error also passes into the formation energies of charged states, and of those with a shallow or localised carrier."]}, "run_times": {"this_property": ["Our DFT code, r²SCAN single point (20 atoms, 54 k-points): 7 s on 4 vCPUs (Intel Xeon 6975P-C).", "Our DFT code, HSE06 single point with band energies (20 atoms, 24 k-points, bands at 6 k-points): 25 s on 16 vCPUs (Intel Xeon 6975P-C).", "Our DFT code, r²SCAN single point with band energies (20 atoms, 96 k-points, bands at 4 k-points): 18 s on 4 vCPUs (Intel Xeon Platinum 8488C).", "Our DFT code, r²SCAN DFPT Γ-point phonons, permittivity and Born charges with their ground state (20 atoms, 54 k-points, further k-points of its own for the field's response): 4 s on one H100 GPU.", "pydefect, finite-size charge corrections, 56 runs: 1 to 5 s each on 4 vCPUs, summing to 2.3 min.", "Its runs, timed or not, include those on the perfect crystal, and any on an element, but not those behind its hull of competing phases."]}}